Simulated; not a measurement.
{"formula": "Ba2Mg(PO4)2", "space_group": "P2_1/c", "property": "Bader charges", "method": {"name": "r²SCAN, with Bader's analysis of the density", "program": "our DFT code", "known_error": "In our tests on over 100 crystals, our DFT code's and VASP's mean charges of an element differed by 0.01 e in the median, and by about 0.3 e at most, in perchlorates, where our DFT code's match a calculation with all the electrons."}, "notes": ["A Bader charge is not an oxidation state: in a salt it's usually smaller, and in an alloy it also counts how the atoms share the space.", "Our own script averages the atoms' charges, and gives any maximum of the density on a bond between two like atoms of a non-metal or metalloid to those atoms.", "The remaining notes are on the crystal's structure and ground state.", "The gap in r²SCAN is typically 20 to 30% too narrow, by our tests."], "structure": {"cell": {"a": 5.317, "b": 8.841, "c": 17.005, "beta": 107.69}, "sites": [["Ba", "4e", 0.0266, 0.1573, 0.2714], ["Ba", "4e", 0.1808, 0.7045, 0.9801], ["Mg", "4e", 0.4075, 0.0138, 0.134], ["P", "4e", 0.1874, 0.087, 0.9222], ["P", "4e", 0.418, 0.1098, 0.6665], ["O", "4e", 0.0997, 0.6369, 0.623], ["O", "4e", 0.2324, 0.0824, 0.0148], ["O", "4e", 0.24, 0.0264, 0.5899], ["O", "4e", 0.2349, 0.5674, 0.3862], ["O", "4e", 0.2921, 0.6103, 0.8341], ["O", "4e", 0.3134, 0.2262, 0.1666], ["O", "4e", 0.3825, 0.1967, 0.9007], ["O", "4e", 0.3971, 0.0295, 0.7451]], "relaxed_in": "r²SCAN", "starting_structure": "a measured one from the Crystallography Open Database"}, "values": {"mean_charges_e": {"Ba": 1.68, "Mg": 1.78, "P": 3.86, "O": -1.61}, "mean_basin_volumes_Å3": {"Ba": 25.0, "Mg": 4.8, "P": 2.8, "O": 16.2}}, "ground_state": {"method": "r²SCAN", "program": "our DFT code", "energy_above_hull_meV_per_atom": 4, "magnetic_order": "none"}, "run_times": {"this_property": ["Our DFT code, r²SCAN single point with Bader charges (52 atoms, 60 k-points): 34 s on 16 vCPUs (AMD EPYC)."]}}